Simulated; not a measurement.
{"formula": "Na2LiBO3", "space_group": "C2", "property": "relaxed structure and formation energy", "method": {"name": "r²SCAN", "program": "dft", "known_error": "On oxides and halides in our tests, it missed measured formation enthalpies by 0.07 eV per atom and volumes by 1% on average. Its competing phases and elements may have used any of our builds. Put on one zero, their energies agreed within 0.13 meV per atom in nine of ten, but about one magnetic run in fifty ended in another state."}, "notes": ["The hull is built from a list of measured and predicted phases of these elements, in the same method. Most of those were relaxed by a learned potential and then loosely by DFT, which in a few left the potential's cell as it was.", "A label such as Na1 counts that element's sites, in the structure's order.", "The formation energy is relative to bcc Na, bcc Li, α-rhombohedral B and O₂ molecules.", "Our list of phases has no other structure of this formula, so none was compared.", "The gap in r²SCAN is typically 20 to 30% too narrow, by our tests."], "structure": {"cell": {"a": 8.465, "b": 5.625, "c": 6.341, "beta": 100.49}, "sites": [["Na", "2a", 0, 0, 0], ["Na", "2b", 0, 0.1948, 0.5], ["Na", "4c", 0.17, 0.7189, 0.6656], ["Li", "4c", 0.1405, 0.4003, 0.9487], ["B", "4c", 0.1604, 0.6569, 0.2383], ["O", "4c", 0.0471, 0.4798, 0.2411], ["O", "4c", 0.1488, 0.8768, 0.3287], ["O", "4c", 0.2152, 0.1046, 0.8713]], "relaxed_in": "r²SCAN", "before_relaxation": {"source": "a calculated one from the Open Quantum Materials Database", "space_group": "C2", "cell": {"a": 8.167, "b": 5.841, "c": 6.405, "beta": 102.47}, "sites": [["Na", "2a", 0, 0, 0], ["Na", "2b", 0, 0.1702, 0.5], ["Na", "4c", 0.1713, 0.6877, 0.6665], ["Li", "4c", 0.134, 0.3998, 0.9579], ["B", "4c", 0.152, 0.6479, 0.2305], ["O", "4c", 0.0649, 0.4453, 0.2504], ["O", "4c", 0.1248, 0.8489, 0.3307], ["O", "4c", 0.2371, 0.138, 0.9074]]}}, "values": {"formation_energy_eV_per_atom": -2.212, "energy_above_hull_meV_per_atom": 30, "cohesive_energy_eV_per_atom": 4.85, "band_gap_eV": 4.38, "gap_is_direct": false, "least_direct_gap_eV": 4.47, "density_g_per_cm3": 2.5, "volume_Å3_per_atom": 10.6, "magnetic_order": "none", "dimensions_of_bonding": 3, "is_polar": true, "nearest_neighbours_Å": {"B–O": 1.37, "Li–O": 1.86, "Na–O": 2.21}, "neighbours": {"Na1": "4 O (2 at 2.21 and 2 at 2.34 Å) [NaO₄, with angles of 94, 96, 145 and 149°; 2 more O at 3.09 Å]", "Na2": "6 O (2 at 2.38, 2 at 2.54 and 2 at 2.75 Å) [2 more O at 3.15 Å]", "Na3": "6 O at 2.29 to 2.85 Å and 2 Li at 2.58 and 2.86 Å [2 more O at 2.99 to 3.02 Å]", "Li": "4 O (3 at 1.86 to 1.90 and 1 at 2.19 Å) [LiO₄, with angles of 70 to 128°; 1 more O at 2.73 Å]", "B": "3 O (1 at 1.37 and 2 at 1.39 Å)", "O1": "1 B at 1.39 Å, 2 Li at 1.86 and 2.19 Å and 3 Na (1 at 2.38, 1 at 2.44 and 1 at 2.78 Å)", "O2": "1 B at 1.37 Å and 5 Na (4 at 2.29 to 2.54 and 1 at 2.85 Å)", "O3": "1 B at 1.39 Å, 2 Li at 1.88 and 1.90 Å and 3 Na (1 at 2.21, 1 at 2.52 and 1 at 2.75 Å)"}, "shortest_distances_of_other_pairs_Å": {"Li–B": 2.32, "Li–Li": 2.58, "Na–B": 2.67, "Na–Na": 3.13}, "lowest_mixture_of_other_formulas": [{"formula": "Na4Li5(BO3)3", "space_group": "C2/c", "share_of_atoms": 0.6, "formation_energy_eV_per_atom": -2.308, "structure_is_from": "the Materials Project"}, {"formula": "Na3BO3", "space_group": "P2_1/c", "share_of_atoms": 0.4, "formation_energy_eV_per_atom": -2.142, "structure_is_from": "the Materials Project"}], "energy_above_that_mixture_meV_per_atom": 30}, "notes_on_the_results": {"notes": ["DFT reaches this structure both by itself and after a learned potential has taken the relaxation's first steps. No distortion of lower symmetry was looked for, except any that an order of spins or orbitals brings, so the crystal may be unstable against one.", "Through its 4 O, Na1 shares edges with 4 Na, and corners with 4 Na (Na–O–Na 91 to 152°), 4 Li and 4 B. Through its 6 O, Na2 shares faces with 2 Na, edges with 4 Na and 2 Li, and corners with 2 Na (Na–O–Na 89°), 4 Li and 6 B. Through its 6 O, Na3 shares a face with 1 Na, edges with 3 Na, 1 Li and 2 B, and corners with 9 Na (Na–O–Na 89 to 154°), 4 Li and 2 B. Through its 4 O, Li shares edges with 2 Na, 1 Li and 1 B, and corners with 8 Na, 2 Li (Li–O–Li 126°) and 2 B. Through its 3 O, B shares edges with 2 Na and 1 Li, and corners with 7 Na and 2 Li.", "No moments survive from a start with parallel spins.", "The band gap is indirect, from the zone-boundary point k = (1, 0, 0) to Γ. The least direct gap lies at Γ. Here k is in the reciprocal axes of the conventional cell."]}, "run_times": {"relaxation_and_ground_state": ["The learned potential PET-MAD, first guess at the structure, which DFT may not use (14 atoms): 11 s on 4 vCPUs (AMD EPYC).", "r²SCAN single point, 2 runs (14 atoms, spin-polarised): 21 s (64 k-points) and 21 s (75 k-points) on 4 vCPUs (Intel Xeon).", "r²SCAN single point (14 atoms, 288 k-points): 21 s on 16 vCPUs (Intel Xeon).", "r²SCAN relaxation, 2 runs (14 atoms): 22 s (45 k-points, 8 steps) and 25 s (64 k-points, 7 steps) on 4 vCPUs (Intel Xeon).", "r²SCAN single point with band energies (14 atoms, 64 k-points, bands at 114 k-points): 16 s on 16 vCPUs (Intel Xeon).", "r²SCAN single point with band energies (14 atoms, 64 k-points, bands at 10 k-points): 12 s on 4 vCPUs (Intel Xeon).", "Together these used 17 vCPU-minutes."]}}